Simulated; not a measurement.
{"formula": "GaZr6N4", "space_group": "Cmcm", "property": "Bader charges", "method": {"name": "r²SCAN, with Bader's analysis of the density", "program": "our DFT code", "known_error": "In our tests on over 100 crystals, our DFT code's and VASP's mean charges of an element differed by 0.01 e in the median, and by about 0.3 e at most, in perchlorates, where our DFT code's match a calculation with all the electrons."}, "notes": ["Sites are numbered by element in the order of the structure's list, and are given only where an element's atoms differ by 0.05 e or more.", "A Bader charge is not an oxidation state: in a salt it's usually smaller, and in an alloy it also counts how the atoms share the space.", "Our own script averages the atoms' charges, and gives any maximum of the density on a bond between two like atoms of a non-metal or metalloid to those atoms.", "Electrons between the atoms, as in an electride, count as an atom's unless the density has a maximum there."], "values": {"mean_charges_e": {"Ga": -1.78, "Zr": 1.6, "N": -1.96}, "charges_of_unlike_sites_e": {"Zr1": 1.89, "Zr2": 1.04, "Zr3": 1.85, "Zr4": 1.49}, "mean_basin_volumes_Å3": {"Ga": 24.0, "Zr": 13.7, "N": 12.8}}, "structure": {"cell": {"a": 3.341, "b": 10.996, "c": 17.148}, "sites": [["Ga", "4c", 0, 0.1609, 0.25], ["Zr", "4a", 0, 0, 0], ["Zr", "4c", 0, 0.8541, 0.25], ["Zr", "8f", 0, 0.2767, 0.0809], ["Zr", "8f", 0, 0.4625, 0.6491], ["N", "8f", 0, 0.0933, 0.6201], ["N", "8f", 0, 0.3613, 0.538]], "relaxed_in": "r²SCAN", "starting_structure": "a calculated one from the Alexandria database"}, "ground_state": {"method": "r²SCAN", "program": "our DFT code", "energy_above_hull_meV_per_atom": 46, "magnetic_order": "none"}, "run_times": {"this_property": ["Our DFT code, r²SCAN single point with Bader charges (22 atoms, 300 k-points): 21 s on 16 vCPUs (AMD EPYC)."]}}